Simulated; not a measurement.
{"material": "Hf0.75Zr0.25O2 with Sc on 12.5% of the cation sites and compensating vacancies on 3.12% of the O sites, stress-free", "wanted": "its permittivity, stiffness and piezoelectric constants", "series": ["Fluorite oxides with 4 Sc on cation sites and 2 anion vacancies, in a cell of 32 formula units, stress-free: the host changes", "Hf0.75Zr0.25O2 with 4 X on cation sites and 2 anion vacancies, in a cell of 32 formula units, stress-free: the element X changes", "Hf0.75Zr0.25O2 with 2n Sc on cation sites and n anion vacancies, in a cell of 32 formula units, stress-free: the number n changes"], "method": "Plane-wave PAW DFT in our DFT code, at 0 K, in a neutral periodic cell of 32 formula units, Hf21Zr7Sc4O62, with a smooth cutoff centred at 570 eV (510 in HSE06). Structures were searched with the learned potential PET-MAD, and relaxed on the forces of r²SCAN+rVV10. The cations are in one fixed quasi-random arrangement. Vacancies and guest anions are on the lowest sites that a search of each stress-free phase found. The search for the tetragonal phase leans against forms in which Hf and Zr lose their eighth bond, so such a form can lie lower. The cell's edges are relaxed and its angles held, but for the monoclinic one. Values in r²SCAN, PBEsol, LDA and HSE06 are each relaxed again in that functional, on its own lattice. Gaps are between the last filled and the first empty level on four k-points that include Γ, after a search for lower electronic states. Optical permittivities and Born charges are by perturbation theory, on k-points that our DFT code refines. The ions' harmonic response, the stiffness and the Berry phases are by finite differences on the k-point (¼, ¼, ¼), and in HSE06 on those four points.", "definitions": "Permittivities are relative and at fixed strain, stiffnesses are at fixed field, and piezoelectric constants are the proper ones. All are those of one domain, with no part from moving walls, hopping defects or a change of phase. Axes 1, 2 and 3 are x, y and z, which lie along or near each cell's a, b and c. In the polar phase a is the long axis, and c points along the polarisation as counted from the fluorite structure. The tetragonal phase has a cell like the fluorite's, and its fourfold axis is that of its largest shift, which is usually a. d33f is along c, with the plane across it clamped. A mean is a third of the trace. The effective polar frequency is that at which one vibration with all the Born charges' strength would give the ions' part of the permittivity. The shifts are means along axis 3, for a field or a strain along it, and linearity is tested only there. Coordinations are Hoppe's effective ones.", "known_errors": ["Mean errors of r²SCAN+rVV10 against measurements at room temperature, with marks that were set beforehand: monoclinic and polar fluorites' static permittivity, 17% on 4 values (mark 25%); bulk yttria-stabilised zirconia's static permittivity, 21% on 4 values (mark 20%) and 44% on 1 change with doping, which misses; doped tetragonal and cubic films' static permittivity, 41% on 6 values (mark 25%), which misses; yttria-stabilised zirconia's optical permittivity, 9% on 1 value (mark 10%).", "For HfO2 and its alloys alone, the sizes were off by these amounts: static permittivity −31 to +145% (8 values).", "For ZrO2 and its alloys alone, the sizes were off by these amounts: static permittivity −11 to +27% (6 values); optical permittivity +9% (1 value).", "Laboratories differ by up to about half on these permittivities. Stiffnesses, piezoelectric constants, strained films and uncompensated vacancies weren't checked against measurements.", "Against denser k-meshes, in one or two doped cells, the semilocal permittivities, stiffnesses and e33 moved by 0.2% at most, and the shears' e by under 2%, but the one k-point splits tetragonal HfO2's two equal principal values by up to 6%.", "In 16 polar cells VASP, along our DFT code's patterns of shifts, differed on average by 2.9% in the ions' part of ε33, 3.7% in e33 and 0.6% in C33.", "In 3 doped hafnias, the standard deviation between two or three quasi-random arrangements was 0 to 2% in the monoclinic phase's mean static permittivity, 1 to 5% in the polar one's, 18 to 39% in the tetragonal one's and 7 to 43% in e33.", "In 5 doped zirconias, the standard deviation between two or three quasi-random arrangements was 0 to 1% in the monoclinic phase's mean static permittivity, 1 to 10% in the polar one's, 2 to 7% in the tetragonal one's and 3 to 32% in e33."], "doubts": ["Some of these results are doubtful; see the notes after them."], "phases": {"polar orthorhombic (Pca2₁)": {"mean_static_permittivity": {"r²SCAN+rVV10": 25.7, "r²SCAN": 25.6, "PBEsol": 26.9, "LDA": 26.6, "HSE06": 24.3}, "static_permittivity_11_22_33": {"r²SCAN+rVV10": [19.6, 23.8, 33.6], "r²SCAN": [19.9, 24.6, 32.2], "PBEsol": [20.8, 25.6, 34.3], "LDA": [21.4, 26.4, 32.0], "HSE06": [19.1, 23.5, 30.3]}, "mean_optical_permittivity": {"r²SCAN+rVV10": 4.73, "r²SCAN": 4.71, "PBEsol": 5.14, "LDA": 5.17, "HSE06": 4.4}, "e33_C_per_m2": {"r²SCAN+rVV10": -0.55, "r²SCAN": -0.59, "PBEsol": -0.61, "LDA": -0.16, "HSE06": -0.55}, "e31_C_per_m2": {"r²SCAN+rVV10": 0.37, "r²SCAN": -0.35, "PBEsol": 0.23, "LDA": 0.56, "HSE06": -0.44}, "e32_C_per_m2": {"r²SCAN+rVV10": -1.37, "r²SCAN": -1.29, "PBEsol": -1.25, "LDA": -0.91, "HSE06": -1.11}, "e15_C_per_m2": {"r²SCAN+rVV10": 0.11, "r²SCAN": 0.03, "PBEsol": 0.08, "LDA": 0.4, "HSE06": -0.01}, "e24_C_per_m2": {"r²SCAN+rVV10": 0.76, "r²SCAN": 0.68, "PBEsol": 0.77, "LDA": 0.99, "HSE06": 0.58}, "d33_pm_per_V": {"r²SCAN+rVV10": -0.7, "r²SCAN": -0.4, "PBEsol": -0.9, "LDA": -0.1, "HSE06": -0.4}, "d31_pm_per_V": {"r²SCAN+rVV10": 3.4, "r²SCAN": 0.4, "PBEsol": 2.9, "LDA": 2.9, "HSE06": -0.2}, "d32_pm_per_V": {"r²SCAN+rVV10": -4.5, "r²SCAN": -3.4, "PBEsol": -4.1, "LDA": -3.3, "HSE06": -2.6}, "d15_pm_per_V": {"r²SCAN+rVV10": 1.8, "r²SCAN": 0.4, "PBEsol": 1.4, "LDA": 6.7, "HSE06": -0.3}, "d24_pm_per_V": {"r²SCAN+rVV10": 11.1, "r²SCAN": 9.6, "PBEsol": 11.9, "LDA": 14.5, "HSE06": 7.8}, "d33f_pm_per_V": {"r²SCAN+rVV10": -1.25, "r²SCAN": -1.39, "PBEsol": -1.45, "LDA": -0.36, "HSE06": -1.29}, "C11_C22_C33_GPa": {"r²SCAN+rVV10": [347, 403, 414], "r²SCAN": [336, 396, 408], "PBEsol": [334, 383, 394], "LDA": [370, 426, 428], "HSE06": [329, 401, 412]}, "C23_C13_C12_GPa": {"r²SCAN+rVV10": [136, 112, 146], "r²SCAN": [131, 104, 134], "PBEsol": [131, 111, 139], "LDA": [145, 119, 152], "HSE06": [129, 97, 127]}, "C44_C55_C66_GPa": {"r²SCAN+rVV10": [71, 62, 95], "r²SCAN": [72, 58, 93], "PBEsol": [66, 59, 90], "LDA": [70, 61, 95], "HSE06": [75, 56, 93]}, "Hill_bulk_and_shear_moduli_GPa": {"r²SCAN+rVV10": [216, 92], "r²SCAN": [207, 91], "PBEsol": [207, 87], "LDA": [228, 94], "HSE06": [203, 92]}, "gap_eV": {"r²SCAN+rVV10": 4.24, "r²SCAN": 4.29, "PBEsol": 3.79, "LDA": 3.73, "HSE06": 5.43}, "lattice_constants_A": {"r²SCAN+rVV10": [5.209, 5.034, 5.075], "r²SCAN": [5.226, 5.045, 5.088], "PBEsol": [5.204, 5.03, 5.07], "LDA": [5.134, 4.998, 5.025], "HSE06": [5.222, 5.043, 5.085]}, "what_explains_them_in_r²SCAN+rVV10": {"volume_per_cation_site_A3": 33.27, "density_g_per_cm3": 8.67, "by_element": {"Sc": {"coordination": 6.2, "bond_A": 2.135, "bader_charge_e": 2.12, "mean_born_charge_e": 3.93, "shift_against_O_pm_per_MV_per_cm": 1.58, "shift_against_O_pm_per_percent_of_strain": -0.57}, "Hf": {"coordination": 6.6, "bond_A": 2.125, "bader_charge_e": 2.72, "mean_born_charge_e": 5.16, "shift_against_O_pm_per_MV_per_cm": 1.2, "shift_against_O_pm_per_percent_of_strain": -0.5}, "Zr": {"coordination": 6.5, "bond_A": 2.138, "bader_charge_e": 2.69, "mean_born_charge_e": 5.29, "shift_against_O_pm_per_MV_per_cm": 1.59, "shift_against_O_pm_per_percent_of_strain": -0.52}, "O": {"coordination": 3.4, "bond_A": 2.13, "bader_charge_e": -1.36, "mean_born_charge_e": -2.6}}, "largest_shear_stress_that_the_held_shape_leaves_GPa": 0.7, "anions'_mean_polar_shift_A": 0.222, "vacancies'_and_guest_anions'_sites": [{"what": "anion vacancy", "bonded_sites": ["Hf", "Hf", "Sc"], "nearest_dopant_A": 2.0, "nearest_vacancy_A": 5.8}, {"what": "anion vacancy", "bonded_sites": ["Hf", "Sc", "Zr"], "nearest_dopant_A": 2.2, "nearest_vacancy_A": 5.8}], "effective_polar_frequency_per_cm": 277, "ions'_part_of_the_permittivity_33": {"linear": 28.9, "between fields of ±1 MV/cm": 29.5}, "with_the_ions_clamped": {"e33_C_per_m2": 0.5, "C33_GPa": 449}, "ions'_part_of_e33_C_per_m2": {"linear": -1.05, "between strains of ±0.5%": -1.06}}}, "tetragonal (P4₂/nmc)": {"mean_static_permittivity": {"r²SCAN+rVV10": 37.0, "r²SCAN": 35.5, "PBEsol": 38.9, "LDA": 38.7, "HSE06": 32.2}, "static_permittivity's_principal_values": {"r²SCAN+rVV10": [24.7, 38.8, 47.5], "r²SCAN": [21.1, 35.9, 49.6], "PBEsol": [26.1, 41.3, 49.2], "LDA": [22.2, 40.7, 53.2], "HSE06": [20.8, 31.7, 43.9]}, "mean_optical_permittivity": {"r²SCAN+rVV10": 4.8, "r²SCAN": 4.75, "PBEsol": 5.21, "LDA": 5.26, "HSE06": 4.44}, "Hill_bulk_and_shear_moduli_GPa": {"r²SCAN+rVV10": [161, 64]}, "gap_eV": {"r²SCAN+rVV10": 4.6, "r²SCAN": 4.65, "PBEsol": 4.04, "LDA": 4.09, "HSE06": 5.84}, "lattice_constants_A": {"r²SCAN+rVV10": [5.122, 5.06, 5.057], "r²SCAN": [5.152, 5.078, 5.075], "PBEsol": [5.113, 5.058, 5.056], "LDA": [5.053, 5.006, 5.005], "HSE06": [5.14, 5.074, 5.072]}, "share_of_Hf_and_Zr_with_eight_bonds_of_those_that_vacancies_allow": {"r²SCAN+rVV10": 0.81, "r²SCAN": 0.67, "PBEsol": 0.76, "LDA": 1.0, "HSE06": 0.67}, "what_explains_them_in_r²SCAN+rVV10": {"volume_per_cation_site_A3": 32.76, "density_g_per_cm3": 8.804, "by_element": {"Sc": {"coordination": 6.3, "bond_A": 2.146, "bader_charge_e": 2.12, "mean_born_charge_e": 3.92, "shift_against_O_pm_per_MV_per_cm": 1.48}, "Hf": {"coordination": 6.8, "bond_A": 2.141, "bader_charge_e": 2.73, "mean_born_charge_e": 5.24, "shift_against_O_pm_per_MV_per_cm": 1.72}, "Zr": {"coordination": 7.0, "bond_A": 2.164, "bader_charge_e": 2.7, "mean_born_charge_e": 5.37, "shift_against_O_pm_per_MV_per_cm": 1.17}, "O": {"coordination": 3.5, "bond_A": 2.147, "bader_charge_e": -1.37, "mean_born_charge_e": -2.64}}, "largest_shear_stress_that_the_held_shape_leaves_GPa": 0.8, "anions'_mean_tetragonal_shift_along_a_b_c_A": [0.2, 0.01, 0.02], "vacancies'_and_guest_anions'_sites": [{"what": "anion vacancy", "bonded_sites": ["Hf", "Hf", "Sc", "Sc"], "nearest_dopant_A": 2.1, "nearest_vacancy_A": 5.7}, {"what": "anion vacancy", "bonded_sites": ["Hf", "Hf", "Hf", "Sc"], "nearest_dopant_A": 2.1, "nearest_vacancy_A": 5.7}], "effective_polar_frequency_per_cm": 225, "ions'_part_of_the_permittivity_33": {"linear": 38.4, "between fields of ±1 MV/cm": 39.1}}}, "monoclinic (P2₁/c)": {"mean_static_permittivity": {"r²SCAN+rVV10": 17.3, "r²SCAN": 17.7, "PBEsol": 18.3, "LDA": 17.3, "HSE06": 17.1}, "static_permittivity's_principal_values": {"r²SCAN+rVV10": [14.8, 18.1, 18.9], "r²SCAN": [15.2, 18.5, 19.4], "PBEsol": [15.6, 19.1, 20.1], "LDA": [14.8, 18.1, 19.1], "HSE06": [14.9, 17.8, 18.6]}, "mean_optical_permittivity": {"r²SCAN+rVV10": 4.57, "r²SCAN": 4.54, "PBEsol": 4.94, "LDA": 4.96, "HSE06": 4.24}, "Hill_bulk_and_shear_moduli_GPa": {"r²SCAN+rVV10": [192, 94]}, "gap_eV": {"r²SCAN+rVV10": 3.97, "r²SCAN": 4.02, "PBEsol": 3.55, "LDA": 3.5, "HSE06": 5.14}, "lattice_constants_A": {"r²SCAN+rVV10": [5.274, 5.123, 5.169], "r²SCAN": [5.299, 5.142, 5.172], "PBEsol": [5.275, 5.123, 5.164], "LDA": [5.223, 5.077, 5.127], "HSE06": [5.3, 5.148, 5.163]}, "what_explains_them_in_r²SCAN+rVV10": {"angles_deg": [90.0, 90.0, 99.4], "volume_per_cation_site_A3": 34.45, "density_g_per_cm3": 8.372, "by_element": {"Sc": {"coordination": 6.1, "bond_A": 2.121, "bader_charge_e": 2.11, "mean_born_charge_e": 3.87, "shift_against_O_pm_per_MV_per_cm": 0.52}, "Hf": {"coordination": 6.5, "bond_A": 2.117, "bader_charge_e": 2.71, "mean_born_charge_e": 5.09, "shift_against_O_pm_per_MV_per_cm": 0.5}, "Zr": {"coordination": 6.6, "bond_A": 2.14, "bader_charge_e": 2.68, "mean_born_charge_e": 5.17, "shift_against_O_pm_per_MV_per_cm": 0.54}, "O": {"coordination": 3.4, "bond_A": 2.124, "bader_charge_e": -1.36, "mean_born_charge_e": -2.56}}, "largest_shear_stress_that_the_held_shape_leaves_GPa": 1.2, "vacancies'_and_guest_anions'_sites": [{"what": "anion vacancy", "bonded_sites": ["Hf", "Hf", "Sc"], "nearest_dopant_A": 2.0, "nearest_vacancy_A": 3.9}, {"what": "anion vacancy", "bonded_sites": ["Hf", "Hf", "Sc"], "nearest_dopant_A": 2.1, "nearest_vacancy_A": 3.9}], "effective_polar_frequency_per_cm": 349, "ions'_part_of_the_permittivity_33": {"linear": 13.4, "between fields of ±1 MV/cm": 13.4}}}}, "changes": {"from": "Hf0.75Zr0.25O2, stress-free", "the polar phase's mean static permittivity": {"r²SCAN+rVV10": 3.8, "r²SCAN": 3.0, "PBEsol": 3.7, "LDA": 4.7, "HSE06": 2.6, "methods_agree_on_the_sign": "yes"}, "the polar phase's e33, in C/m²": {"r²SCAN+rVV10": 0.91, "r²SCAN": 0.73, "PBEsol": 0.78, "LDA": 1.38, "HSE06": 0.77, "methods_agree_on_the_sign": "yes"}, "the polar phase's d33 with its plane clamped, in pm/V": {"r²SCAN+rVV10": 2.39, "r²SCAN": 1.89, "PBEsol": 2.16, "LDA": 3.53, "HSE06": 1.92, "methods_agree_on_the_sign": "yes"}, "the tetragonal phase's mean static permittivity": {"r²SCAN+rVV10": -31.9, "r²SCAN": -60.8, "PBEsol": -34.0, "LDA": -11.9, "HSE06": -38.9, "methods_agree_on_the_sign": "yes"}, "the monoclinic phase's mean static permittivity": {"r²SCAN+rVV10": -0.6, "r²SCAN": -0.5, "PBEsol": -0.5, "LDA": -0.7, "HSE06": -0.4, "methods_agree_on_the_sign": "yes"}}, "r²SCAN+rVV10_structure_of_the_polar_phase": {"cell_A": [[10.418, 0.0, 0.0], [0.0, 10.068, 0.0], [0.0, 0.0, 10.15]], "fractional_positions": {"Sc": "0.9810 0.9948 0.0010; 0.7726 0.4806 0.7313; 0.4874 0.4886 0.5037; 0.5117 0.2703 0.2699", "Hf": "0.9832 0.9902 0.5056; 0.0173 0.7625 0.2542; 0.9870 0.4933 0.4961; 0.0172 0.2587 0.7520; 0.7660 0.9948 0.2583; 0.7405 0.7664 0.0171; 0.7341 0.7551 0.5002; 0.7646 0.4890 0.2514; 0.7358 0.2580 0.4991; 0.4829 0.9749 0.9739; 0.4903 0.7480 0.7256; 0.5126 0.7555 0.2494; 0.4885 0.4852 0.0079; 0.5141 0.2609 0.7530; 0.2559 0.9968 0.7453; 0.2720 0.9950 0.2458; 0.2314 0.7585 0.0036; 0.2328 0.7596 0.4984; 0.2690 0.4909 0.2532; 0.2354 0.2586 0.0067; 0.2347 0.2612 0.5010", "Zr": "0.0121 0.7583 0.7547; 0.9856 0.4990 0.9986; 0.0169 0.2547 0.2490; 0.7571 0.9894 0.7518; 0.7548 0.2619 0.9932; 0.4859 0.9995 0.4948; 0.2695 0.4899 0.7556", "O": "0.8551 0.8631 0.8806; 0.8786 0.8550 0.6306; 0.8683 0.8558 0.3812; 0.8797 0.8567 0.1328; 0.9063 0.6064 0.8296; 0.8258 0.5910 0.5655; 0.9324 0.5906 0.3183; 0.8126 0.5901 0.0727; 0.8730 0.3598 0.8693; 0.8887 0.3549 0.6206; 0.8665 0.3545 0.3722; 0.8917 0.3639 0.1225; 0.9117 0.1060 0.8313; 0.8177 0.0905 0.5812; 0.9309 0.0923 0.3339; 0.8182 0.1040 0.0946; 0.6091 0.8359 0.8682; 0.6272 0.8877 0.6234; 0.6151 0.8884 0.3725; 0.6314 0.9111 0.1165; 0.5898 0.6406 0.5959; 0.6836 0.6601 0.3215; 0.5754 0.6518 0.0786; 0.6219 0.3906 0.8762; 0.6369 0.3781 0.6291; 0.6222 0.4000 0.3800; 0.6365 0.3652 0.1254; 0.6474 0.1201 0.8822; 0.5754 0.1488 0.5916; 0.6738 0.1525 0.3345; 0.3556 0.8561 0.8670; 0.3770 0.8644 0.6150; 0.3639 0.8561 0.3670; 0.3873 0.8522 0.1146; 0.4426 0.5883 0.8346; 0.3346 0.6117 0.5965; 0.4311 0.5958 0.3284; 0.3199 0.5912 0.0751; 0.3703 0.3521 0.8817; 0.3833 0.3541 0.6321; 0.3653 0.3615 0.3837; 0.3864 0.3554 0.1319; 0.4262 0.0841 0.8097; 0.3155 0.0941 0.5688; 0.4326 0.0941 0.3226; 0.3466 0.0962 0.0672; 0.1097 0.8950 0.8749; 0.1299 0.8923 0.6241; 0.1168 0.8969 0.3773; 0.1387 0.8929 0.1285; 0.1753 0.6527 0.8310; 0.0725 0.6570 0.5753; 0.1802 0.6562 0.3272; 0.0649 0.6639 0.0758; 0.1182 0.3934 0.8766; 0.1367 0.3972 0.6253; 0.1168 0.3919 0.3742; 0.1382 0.3965 0.1256; 0.1792 0.1594 0.8272; 0.0694 0.1563 0.5789; 0.1855 0.1591 0.3213; 0.0774 0.1551 0.0761"}}, "notes_on_the_results": {"doubts": ["In LDA the polar cell lies 30% of the way from the pure phase to the tetragonal phase, so its piezoelectric constants can be far from an undistorted one's.", "The methods disagree widely on the polar phase's e33, in C/m²: from -0.61 to -0.16.", "In r²SCAN, PBEsol and HSE06 the tetragonal cell has distorted with the cell's own period, and only 67 to 76% of the Hf and Zr that could have eight bonds keep them. That can halve its permittivity. The other methods are in a less distorted form."]}, "run_times": ["one phase's search with PET-MAD, and its r²SCAN+rVV10 relaxations in our DFT code, 6 runs (94 atoms): 717 to 3,420 s each on 8 vCPUs (AMD EPYC, Intel Xeon).", "r²SCAN+rVV10 relaxations and responses to fields and strains, for 3 phases, in our DFT code (94 atoms): 5,310 s on 16 vCPUs (AMD EPYC).", "the phases relaxed again in r²SCAN, in our DFT code, with steps from PET-MAD (94 atoms): 445 s on 8 vCPUs (Intel Xeon).", "r²SCAN relaxations and responses to fields and strains, for 3 phases, in our DFT code (94 atoms): 2,204 s on 16 vCPUs (Intel Xeon).", "the phases relaxed again in PBEsol, in our DFT code, with steps from PET-MAD (94 atoms): 204 s on 8 vCPUs (Intel Xeon).", "PBEsol relaxations and responses to fields and strains, for 3 phases, in our DFT code (94 atoms): 1,373 s on 16 vCPUs (AMD EPYC).", "the phases relaxed again in LDA, in our DFT code, with steps from PET-MAD (94 atoms): 220 s on 8 vCPUs (Intel Xeon).", "LDA relaxations and responses to fields and strains, for 3 phases, in our DFT code (94 atoms): 1,491 s on 16 vCPUs (Intel Xeon).", "HSE06 relaxations and responses to fields and strains, for 3 phases, in our DFT code (94 atoms): 509 s on one H100."]}